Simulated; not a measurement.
{"formula": "NbVO4", "space_group": "I4_1md", "property": "core-level shift in X-ray photoemission", "of": {"line": "O 1s", "reference": "IrO₂, in space group 136"}, "method": {"name": "r²SCAN without a U or spin–orbit coupling, with a core electron taken out of one atom in a supercell of 48 atoms, and the valence electrons relaxed (ΔSCF). Our own script subtracts the reference crystal's result", "program": "VASP 6.6.1, with our DFT code and pydefect 0.10.1 for a charged supercell's images", "known_error": "Our only tests on magnets were ten lines of Fe, Co, Ni, NiO, Co₃Sn₂S₂, CuBi₂O₄ and VN (to which r²SCAN gives moments), of which divalent Cu's lay 1.5 eV below the measured one, and the others from 0.7 below to 0.4 above, while in ionic oxides without moments most lines were about 1 eV too high."}, "notes": ["The spins were started in the crystal's ferromagnetic order, but without its U. The reference, IrO₂, is calculated with no moments allowed, so any shift includes what the moments themselves do.", "The hole leaves the supercell charged. The screening part includes a correction of +0.33 eV for its periodic images, with the electrons' permittivity of 7.5 to 7.9 that our DFT code gives in PBEsol+U.", "Counted from the valence band's top, as the known error's measurements of such crystals are too, a shift tells as much of that top as of the atom's charge. Counted from the Fermi level, as most spectra are, the line would lie higher by up to that top's real distance from the conduction band. The top is r²SCAN's, whose error differs between kinds of state, so a small shift between two crystals with unlike tops may be the functional's.", "The sites of O are numbered as the structure lists them, and a value without a site is the mean over its atoms.", "A positive shift is a higher binding energy than the reference's. The initial-state part is from the level's depth in the ground state, and the screening part is positive where the hole is screened less well than in the reference. Satellites, vibrations and surfaces are left out.", "The level's depth is from the crystal's own cell, and the screening part from two runs of the supercell with the same settings, with the hole and without. There the hole's atom is a species of its own, and the others may have softer PAW files.", "The reference was calculated at its measured structure.", "The remaining notes are on the crystal's structure and ground state.", "In our tests on oxides, the gap in r²SCAN with a U missed measured ones by 0.5 eV on average, and was about as often too wide as too narrow.", "r²SCAN+U can choose the wrong magnetic order, or give one to a crystal that really has none."], "caution": "The crystal's structure or ground state is in some doubt; see the notes after the results.", "structure": {"cell": {"a": 6.623, "c": 6.068}, "sites": [["Nb", "4a", 0, 0, 0], ["V", "4a", 0, 0, 0.4876], ["O", "8b", 0, 0.2984, 0.4788], ["O", "8b", 0, 0.302, 0.99]], "relaxed_in": "r²SCAN+U (U = 1 eV on V)", "starting_structure": "a guess, made by putting other elements into another crystal's structure, and relaxing or resizing it with learned potentials"}, "values": {"binding_energy_from_the_valence_band_top_eV": 529.82, "binding_energy_shift_eV": -0.18, "initial_state_part_eV": -1.12, "screening_part_eV": 0.94, "binding_energy_from_the_valence_band_top_by_site_eV": {"O1": 529.86, "O2": 529.78}, "binding_energy_shift_by_site_eV": {"O1": -0.14, "O2": -0.22}, "initial_state_part_by_site_eV": {"O1": -1.05, "O2": -1.18}, "screening_part_by_site_eV": {"O1": 0.91, "O2": 0.96}, "counted_from": "the valence band's top", "reference_counted_from": "the Fermi level"}, "ground_state": {"method": "r²SCAN+U", "program": "our DFT code", "energy_above_hull_meV_per_atom": 5, "magnetic_order": "ferromagnetic"}, "notes_on_the_results": {"notes": ["The remaining notes are on the crystal's structure and ground state.", "The crystal lies 5 meV per atom above another structure of this formula, one from OQMD in space group C2/m."]}, "run_times": {"this_property": ["Our DFT code, PBEsol+U DFPT permittivity and Born charges with their ground state (12 atoms, 256 k-points, 256-point k-mesh for the field's response in a reduced basis, spin-polarised): 1.7 min on 16 vCPUs (AMD EPYC).", "pydefect, image-charge correction: 2 s on 4 vCPUs (Intel Xeon).", "Its runs, timed or not, include those on its reference."]}}